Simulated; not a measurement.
{"formula": "SrMg2Al2N4", "space_group": "Cm", "property": "Bader charges", "method": {"name": "r²SCAN, with Bader's analysis of the density", "program": "our DFT code", "known_error": "In our tests on over 100 crystals, our DFT code's and VASP's mean charges of an element differed by 0.01 e in the median, and by about 0.3 e at most, in perchlorates, where our DFT code's match a calculation with all the electrons."}, "notes": ["Sites are numbered by element in the order of the structure's list, and are given only where an element's atoms differ by 0.05 e or more.", "A Bader charge is not an oxidation state: in a salt it's usually smaller, and in an alloy it also counts how the atoms share the space.", "Our own script averages the atoms' charges, and gives any maximum of the density on a bond between two like atoms of a non-metal or metalloid to those atoms.", "The remaining notes are on the crystal's structure and ground state.", "The gap in r²SCAN is typically 20 to 30% too narrow, by our tests."], "caution": "The crystal's structure or ground state is in some doubt; see the notes after the results.", "structure": {"cell": {"a": 11.489, "b": 3.316, "c": 8.168, "beta": 134.59}, "sites": [["Sr", "2a", 0, 0, 0], ["Mg", "2a", 0.1788, 0, 0.5511], ["Mg", "2a", 0.6438, 0, 0.8252], ["Al", "2a", 0.3765, 0, 0.1855], ["Al", "2a", 0.8151, 0, 0.4577], ["N", "2a", 0.2653, 0, 0.871], ["N", "2a", 0.4005, 0, 0.6285], ["N", "2a", 0.5988, 0, 0.347], ["N", "2a", 0.7996, 0, 0.2108]], "relaxed_in": "r²SCAN", "starting_structure": "a calculated one, made by putting other elements into a structure from the Materials Project or the Crystallography Open Database and relaxing it with the learned potential PET-OMat"}, "values": {"mean_charges_e": {"Sr": 1.48, "Mg": 1.68, "Al": 2.46, "N": -2.44}, "charges_of_unlike_sites_e": {"N1": -2.4, "N2": -2.43, "N3": -2.44, "N4": -2.46}, "mean_basin_volumes_Å3": {"Sr": 16.3, "Mg": 5.1, "Al": 4.0, "N": 19.1}}, "ground_state": {"method": "r²SCAN", "program": "our DFT code", "energy_above_hull_meV_per_atom": 14, "magnetic_order": "none"}, "notes_on_the_results": {"notes": ["The remaining notes are on the crystal's structure and ground state.", "The crystal lies 14 meV per atom above another structure of this formula, one from our own calculations in space group P4/m."]}, "run_times": {"this_property": ["Our DFT code, r²SCAN single point with Bader charges (9 atoms, 375 k-points): 15 s on 4 vCPUs (AMD EPYC)."]}}